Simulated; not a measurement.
{"film": "amorphous In–Ga–Zn oxide (In:Ga:Zn = 2:3:1)", "defect": "one H in an oxygen vacancy", "method": "Plane-wave PAW DFT in VASP 6.6.1, with the potentials In_d, Ga_d_GW, Zn, O and H, at 450 eV, in a periodic amorphous cell of about 72 metal atoms, made self-consistent at the one k-point (¼, ¼, ¼). Each run begins with a rough one in PBEsol, which in a charged cell gives a BRMIX warning, as it starts from neutral atoms. Every run is a single point at a structure that r²SCAN relaxed in our DFT code, in a cell that a learned potential had quenched. A defect's structure is a minimum from a search about one site. It needn't be the lowest there, nor its charge the stable one. The cell has one defect for about 100 O, and a uniform background cancels any charge. Its O are matched to the perfect film's by the least movement, which also names any vacant site, and a distance from the defect is from the nearest of that site and its H. r²SCAN and LAK are meta-GGAs, and HSE06 is a screened hybrid. A shift is a core electron's binding energy, as XPS sees it, less its element's mean in the perfect cell. An initial-state shift has no hole, and is that of the depth of r²SCAN's 1s level, for the metals too. A shift with the hole comes from the cost in total energy of taking an electron from one atom's O 1s, In 3d, Ga 2p or Zn 2p shell and out of the cell, while the valence electrons relax, without spin, and the atoms and the other core electrons are held. That cost less the 1s level's depth is set against its mean over eight O, or two atoms of that metal, drawn at random from the perfect cell, and the difference is added to the initial-state shift. A defect's cell is aligned with the perfect one on the levels of the half of the atoms that lie furthest from the defect. The atoms described are any hydroxyl's O, the nearest metal to any H on metal and, where electrons are trapped, the nearby metal or pair of metals whose spheres gain most s electrons in r²SCAN. Beside an H, those must also match the metals that hold the electrons in our DFT code. If that leaves no O or no metal, the most changed one is added, which is that within 4 Å whose 1s level the defect moves most, up or down. In, Ga and Zn count as bonded to O within 2.65, 2.35 and 2.5 Å, and to H within 2.45, 2.2 and 2.25, and H to O within 1.3.", "film's_making": "The film is modelled by 8 cubic, periodic and stoichiometric cells of 174 atoms, with no surface and no hydrogen of their own. A learned potential cooled each from a melt, at 10 K/ps from 1,900 to 700 K, at no pressure. r²SCAN relaxed the cells to zero pressure, though a cube keeps a shear stress of about 1 GPa, and aged them: it put a vacancy (neutral, and +2) or a proton at each O, or a hydride beside each metal atom, relaxed, undid that and relaxed again, and kept any form that was over 0.04 eV lower with no O–O or metal–metal bond. A wider search can still find lower ones. A sputtered or ALD film isn't made so, and its structure may differ.", "known_errors": "An initial-state shift can have the wrong sign beside a defect: in our first 450 or so defects, r²SCAN's hole added 0.4 to 1.0 eV at a hydroxyl, and took 0.3 to 1.0 eV from a metal with trapped electrons, 0.2 ± 0.1 from a hydride's metal and 0.1 ± 0.2 from an O beside a vacancy. Beside a charged defect that was alone, with no free carriers, the shifts would be roughly 0.2 eV higher for each positive charge and lower for each negative one, which can be 100% of them, and that isn't added. The few drawn atoms leave the zero of the shifts with a hole unsure by about 0.04 eV, or 8% of a shift of 0.5 eV. In five defects' cells, a cutoff of 600 eV or four k-points moved r²SCAN's shifts by at most 0.01 eV, or 2% of their mean size. Between gases, such shifts were within about 5% of those of PySCF with all electrons, though each metal had only two or three gases. No larger cell was tried, and no second code has repeated a film.", "lab_check": "Against hydroxyls' measured O 1s shifts in eight crystalline hydroxides and oxyhydroxides, r²SCAN's were 14% (0.16 eV) off on average, mostly too small, which passes our bar of 25%. LAK's and HSE06's were 12% off. In amorphous InGaZnO₄, ZnGa₂O₄ and ZnAl₂O₄, seven separations of O 1s from a metal's line, less the same in that metal's own oxide, were 92% (0.23 eV) off in r²SCAN, which misses that bar, though the sources themselves scatter by 0.1 to 0.3 eV. The shifts of metal–metal bonds in GaSe and InSe had the right sign and were 33% too small, but are too few for a test. No shift at a vacancy or a hydride was checked.", "series": "XPS shifts: single H atoms in oxygen vacancies in amorphous In–Ga–Zn oxide (In:Ga:Zn = 2:3:1)", "cell": {"name": "cell 2, site 93", "atoms_with_no_defect": "In24 Ga36 Zn12 O102", "side_Å": 12.98, "film's_density_g/cm³": 5.81}, "charge": "−1", "hydrogen_is": "H on metal", "metals_about_the_vacant_site_in_the_perfect_film": "InGa2", "atoms_within_4_Å_of_the_defect_or_described_below,_by_their_numbers_in_this_cell,_xyz_in_Å": "the vacant site: -0.06 -0.38 -0.37; H 173: 0.00 0.00 0.00; Ga 47: -0.32 -0.57 1.56; In 9: -0.49 1.51 -1.10; Ga 49: -0.47 -1.68 -2.13; O 110: -2.05 -1.54 -1.05; O 90: -0.44 0.23 -2.79; O 86: -1.90 0.49 1.63; Ga 54: 2.08 -1.42 -1.45; O 93: 1.03 0.47 2.38; O 158: 1.03 -2.03 1.44; O 98: 2.77 -0.41 -0.03; O 164: -0.28 2.77 0.61; O 118: -2.58 1.49 -1.05; Ga 26: 2.53 -0.88 1.76; O 138: 1.68 2.21 -1.63; Zn 60: 1.15 2.33 1.90; O 130: -0.37 -3.51 -1.59; Ga 40: -3.32 -0.21 -1.24; Zn 61: 3.24 1.29 -0.51; Zn 66: -1.74 -3.48 -0.19; O 141: -1.08 -1.49 3.05; In 17: 1.49 0.96 -3.37; In 5: -2.21 2.53 1.67; O 171: 2.55 -3.13 -0.86; O 123: 3.02 2.31 1.15", "about_this_form": ["A wider search in r²SCAN has since found a lower form at this site and charge.", "In r²SCAN this form's highest filled level lies over the conduction edge or within 0.3 eV of it, so in a larger cell the band may take its electrons.", "Its H is bonded as at charge +1, and metals nearby trap the two further electrons. Except in Ga-rich films with no In, such forms nearly always lie over their site's form at +1 in HSE06, even with the Fermi level at the conduction edge."], "atoms": [{"line": "O 1s of atom 171", "is": "the most changed O within 4 Å", "neighbours_(and_how_many_O_each_metal_has)": "Ga at 1.87 Å (3 O), Ga at 1.90 Å (5 O), Ga at 1.96 Å (5 O)", "from_the_defect_Å": 3.82, "in_the_perfect_film": "Ga at 1.89 Å (5 O), Ga at 1.92 Å (5 O), Ga at 1.95 Å (5 O)", "moved_from_there_Å": 0.23, "initial-state_shift_in_r²SCAN_eV": -0.48, "of_which_the_change_from_the_perfect_film_eV": 0.36, "shift_with_the_hole_eV": {"r²SCAN": -0.56, "LAK": -0.6, "HSE06": -0.62}}, {"line": "Ga 2p of atom 47", "is": "the nearest metal to an H on metal", "neighbours": "O at 1.89, 1.90, 1.90 and 2.00 Å; H at 1.69 Å; nearest metal Ga at 2.87 Å", "from_the_defect_Å": 1.69, "in_the_perfect_film": "O at 1.85, 1.90, 1.92, 1.96 and 2.02 Å; nearest metal Ga at 2.90 Å", "moved_from_there_Å": 0.12, "initial-state_shift_in_r²SCAN_eV": 0.01, "of_which_the_change_from_the_perfect_film_eV": 0.48, "shift_with_the_hole_eV": {"r²SCAN": -0.19, "LAK": -0.2, "HSE06": -0.22}}, {"line": "Ga 2p of atom 54", "is": "a metal with a share of the trapped electrons", "neighbours": "O at 1.87, 1.88 and 1.99 Å; nearest metal Ga at 2.65 Å", "from_the_defect_Å": 2.61, "in_the_perfect_film": "O at 1.87, 1.89, 1.94, 1.96 and 2.17 Å; nearest metal Zn at 3.04 Å", "moved_from_there_Å": 1.68, "s_electrons_gained_in_r²SCAN": 0.17, "initial-state_shift_in_r²SCAN_eV": -0.31, "of_which_the_change_from_the_perfect_film_eV": -0.25, "shift_with_the_hole_eV": {"r²SCAN": -0.91, "LAK": -0.97, "HSE06": -1.02}}, {"line": "Ga 2p of atom 49", "is": "a metal with a share of the trapped electrons", "neighbours": "O at 1.92, 1.92, 1.96 and 2.02 Å; nearest metal Ga at 2.65 Å", "from_the_defect_Å": 2.22, "in_the_perfect_film": "O at 1.84, 1.86, 1.90, 2.02 and 2.08 Å; nearest metal Zn at 2.83 Å", "moved_from_there_Å": 0.43, "s_electrons_gained_in_r²SCAN": 0.06, "initial-state_shift_in_r²SCAN_eV": -0.44, "of_which_the_change_from_the_perfect_film_eV": 0.01, "shift_with_the_hole_eV": {"r²SCAN": -0.94, "LAK": -1.0, "HSE06": -1.06}}], "other_atoms_within_4_Å": {"columns": "the atom (and its neighbours), its distance from the defect in Å, its initial-state shift in r²SCAN, and the change in that from the perfect film, in eV", "rows": ["In 9 (5 O and 1 H, was 6 O) 1.93 0.25 0.21", "O 110 (Ga2Zn) 2.40 -0.48 0.09", "O 90 (In3Ga) 2.52 -0.15 -0.21", "O 86 (In2Ga) 2.55 -0.57 0.10", "O 93 (Ga2Zn2) 2.64 0.21 0.12", "O 158 (Ga3) 2.69 -0.43 0.30", "O 98 (Ga2Zn) 2.80 -0.30 0.05", "O 164 (In3Zn) 2.85 0.46 -0.10", "O 118 (In2Ga) 3.16 -0.15 -0.15", "Ga 26 (5 O) 3.21 -0.20 0.14", "O 138 (In2GaZn) 3.21 0.30 -0.25", "Zn 60 (4 O) 3.22 0.32 0.04", "O 130 (Ga2Zn) 3.37 -0.82 -0.26", "Ga 40 (4 O) 3.37 -0.23 0.01", "Zn 61 (4 O) 3.52 0.04 0.12", "Zn 66 (4 O) 3.53 -0.55 -0.25", "O 141 (InGa2) 3.56 -0.13 0.04", "In 17 (6 O) 3.63 -0.20 -0.14", "In 5 (5 O) 3.75 0.14 -0.06", "O 123 (InGaZn2) 3.98 0.20 0.01"]}, "initial-state_shifts_in_r²SCAN_of_the_cell's_101_O": {"mean_change_from_the_perfect_film_of_the_13_within_4_Å_eV": 0.01, "greatest_eV": {"here": 0.97, "at_the_same_sites_in_the_perfect_film": 1.0}, "number_over_+0.8_eV": {"here": 1, "at_the_same_sites_in_the_perfect_film": 1}}, "rough_addition_to_the_shifts_beside_the_defect_if_it_were_alone,_with_no_background_or_free_carriers,_as_a_point_charge_in_the_film's_calculated_static_permittivity_eV": -0.2, "mean_seconds_for_one_hole_on_16_vCPUs,_with_the_last_two_starting_from_r²SCAN's_orbitals": {"the start in PBEsol": 260, "r²SCAN": 357, "LAK": 438, "HSE06": 2567}, "run_times": ["r²SCAN ground state, with core levels and field gradients, in VASP, 2 runs (174 atoms): 697 to 829 s each on 16 vCPUs (AMD EPYC).", "single points with a core hole in r²SCAN, then LAK, then HSE06, in VASP, 4 runs (174 atoms): 2,846 to 3,887 s each on 16 vCPUs (AMD EPYC, Intel Xeon).", "LAK ground state, with core levels and field gradients, in VASP (174 atoms): 969 s on 16 vCPUs (AMD EPYC).", "HSE06 ground state, with core levels and field gradients, in VASP (174 atoms): 4,557 s on 16 vCPUs (AMD EPYC)."]}